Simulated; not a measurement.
{"film": "amorphous InGaZnO₄ (cooled at 270 K/ps)", "defect": "a proton", "series": "Protons in whole cells of amorphous In–Ga–Zn oxides, from film to film", "method": "Plane-wave PAW DFT in our DFT code, at the one k-point (¼, ¼, ¼) and at the film's own fixed lattice. r²SCAN found the structures, with the middle of a smooth cutoff at 330 eV in the searches and then at 540 eV. HSE06, DD-PBE0 and HISS are single points at those structures, at 510 eV. DD-PBE0 has 1/ε∞ = 0.279 of exact exchange, by the film's calculated ε∞, and HISS is a double range-separated hybrid. An even number of electrons was relaxed without spin, and then tested for a lower magnetic state in r²SCAN, but not in the hybrids. \"HSE06, relaxed\" has each structure converged again in HSE06. The search alone was at the k-point (½, ½, ½). A site is named by the metals about its O in the perfect film. The proton was relaxed from three starts on every O, and from more on the lower ones, with no anneal of the film. The hydride was relaxed in holes throughout the cell, and again about the lowest. A minimum or a hop wasn't kept if its atoms that move over 0.5 Å are 20 or more, and form a chain across the cell, and so join their own images. A glass can relax for good when it's disturbed. So at low or limiting minima the defect was undone and the film relaxed, and any gain of over 0.05 eV was added back there, and at each minimum that is nearer to that film than to the first. That test can miss a gain, so a low site may still owe some of its depth to one. It can also find a gain that a form hadn't taken, which puts that form too high. At −1, H was also searched throughout the cell as a hydroxyl beside two electrons that metals trap, mostly by drawing two metals together as the O between them made way. That search was at (¼, ¼, ¼), and passed over any form whose undoing left the glass itself lower. Each such form has its own correction for images. It had no hops, so how fast it arises is unknown. The table's energies are r²SCAN single points at 540 eV on the search's structures. An O's lowest minimum may also be one that the search for hops came upon, and the low sites were searched hardest. The cell's lowest were relaxed again at 540 eV. A linear fit of ours, of the hybrids' energies to interatomic distances, then picked any further minima of charge +1 that a hybrid might put under the lowest, and up to three of those were converged too. One was passed over if it lay in another relaxed film, or if its own or a neighbour's undoing showed a gain in r²SCAN, or by that fit one of over half its depth in a hybrid. No value is the fit's. A formation energy has the Fermi level at the same method's conduction edge, with the atoms at rest, counts O from ½O₂ and H from ½H₂, and has Kumagai and Oba's correction for a charge's images, as the mean over the cell's converged structures at that charge. The level is the Fermi level at which the lowest forms that were found at the two charges tie, wherever they lie in the cell. It's counted from that edge, so one in the gap is negative. Lengths, charges and harmonic wavenumbers are r²SCAN's. In, Ga and Zn count as bonded to O within 2.65, 2.35 and 2.5 Å, and to H within 2.45, 2.2 and 2.25. A bond to O is broken or made if it passes that by 0.15 Å on both sides.", "film's_making": "The film is modelled by 8 cubic, periodic and stoichiometric cells of 168 atoms, with no surface and no hydrogen of their own. A learned potential cooled each from a melt, at 270 K/ps from 1,900 to 700 K, at no pressure. r²SCAN relaxed the cells to zero pressure, though a cube keeps a shear stress of about 1 GPa, and aged them: it put a vacancy (neutral, and +2) or a proton at each O, or a hydride beside each metal atom, relaxed, undid that and relaxed again, and kept any form that was over 0.04 eV lower with no O–O or metal–metal bond. A wider search can still find lower ones. A sputtered or ALD film isn't made so, and its structure may differ.", "known_errors": "In six cells of different compositions, r²SCAN's search for the proton went on with more starts at every O and about 70% more hops, which lowered the lowest site in one, by 0.06 eV. An anneal by a learned potential, of 32 ps at up to 900 K, then led to a deeper site in two, by 0.12 and 0.18 eV (9 and 15% of the long-range barrier), or in all six, by up to 0.5, if changes that span the cell count. None of those cells was of lowered density. Some of a site's depth in a hybrid may be a gain of the film's that r²SCAN lacks. The remaining tests were of defects at single sites in such films. Forms in five compositions were relaxed again in cells eight times as large, in r²SCAN at the lower cutoff and with no new search. Some bare vacancies then gave their electrons to the band, and fell by 0.4 to 1.5 eV (30% of r²SCAN's gap or more), so the small cell can hold forms that a film wouldn't. They were all three neutral ones whose filled level lay within 0.3 eV of the conduction edge, three of 13 from there to 0.7, and seven of nine at +1 within 0.6, but none of 13 deeper forms. With electrons kept at the defect, 39 levels moved by 0.05 eV (root mean square; 4% of that gap), and 81 formation energies by 0.06, but 20 others, in which more than five atoms move over 0.5 Å, by 0.18 (15%). At the same structures, 16 r²SCAN levels differed in VASP by 0.04 eV, and 40 formation energies by 0.07 (root mean squares; 3 and 5% of the gap). From each method's conduction edge, 29 levels lay on average 0.57 eV higher in r²SCAN than in the RPA with G₀W₀'s edge, and 0.40 higher in HSE06 (19 and 14% of G₀W₀'s gap). DD-PBE0's and HISS's differed from the RPA's by 2 and 5% of it (root mean squares), though their gaps are 17% wider. Those tests were made before the hydroxyl was searched at −1. With about twice the starts its energy stayed within 0.05 eV at 17 of 24 sites, fell at six, by up to 0.3 eV (about 25% of r²SCAN's gap), and rose at one, by 0.4. A site then also starts from the whole cell's other minima, which lowered about one in eight, by a median of 0.3 eV and up to 1.2. Others may be missed by as much. In cells eight times as large, 20 forms with two electrons trapped beside one H were relaxed again too. Five of the nine whose filled level lay over r²SCAN's conduction edge or within 0.3 eV of it gave them to the band, but none of 11 deeper ones. With their electrons kept, their levels moved by 0.05 eV (root mean square; 3% of r²SCAN's gap). With the hydroxyl, 13 r²SCAN levels differed in VASP by 0.02 eV (2% of the gap), and 11 lay on average 0.57 eV over the RPA's, HSE06's 0.36 over, DD-PBE0's 0.04 under and HISS's 0.06 over (19, 12, 1 and 2% of G₀W₀'s gap). The correction for images puts its whole charge at the H, which by a model of two point charges lowers its level by about 0.02 eV.", "lab_check": "We found no measured thermodynamic level or formation energy of this defect in an amorphous film, so those and their trends with composition are unchecked. r²SCAN and HSE06 make H a shallow donor in crystalline ZnO, In₂O₃ and β-Ga₂O₃, as H or muonium is observed to be, while DD-PBE0 and HISS put its (+1/−1) level 0.3 eV under β-Ga₂O₃'s conduction edge. In dense amorphous InGaZnO₄ each method makes the lowest H⁺ stabler than the lowest H⁻ up to the conduction edge, in all eight cells, and in HSE06 no neutral atom was stable at any of 58 sites, as measured carriers and muons imply. A hydroxyl beside two trapped electrons, which was searched after that check, is stabler than the cell's lowest H⁺ at the edge in one of them in DD-PBE0 and HISS, and in none in r²SCAN or HSE06. With no bar set, H⁻'s filled level there (at the 50 or so sites where it stood out from the valence band) was on average 27% shallower in HSE06 than a measured state that grows with H but may be OH's, and 3 to 6% deeper in HISS and DD-PBE0. Five of hydrogen's harmonic wavenumbers in crystalline ZnO and In₂O₃ were 5.3% from measured ones in r²SCAN (root mean square, with the stretches' anharmonicity taken out), which just misses our bar of 5%. HSE06's gap of amorphous InGaZnO₄ is 21% under measured ones, and DD-PBE0's and HISS's are 8 to 9% over.", "cell": {"name": "cell 6", "atoms": "In24 Ga24 Zn24 O96", "side_Å": 12.91, "film's_density_g/cm³": 5.75, "defects_per_cm³": "5e+20"}, "table_in_r²SCAN": {"columns": "the O and its metals; and at its lowest minimum, H's distances to that O and to the next in Å, the furthest move of an atom of the film in Å, and the energy. Energies are in eV, over the table's lowest.", "rows": ["72 In2Ga 0.977 1.93 0.2 1.12", "73 In2Zn2 0.977 1.89 0.3 1.03", "74 InGaZn 0.966 2.15 1.1 0.55", "75 In3Zn 1.015 1.57 1.2 0.94", "76 InGaZn2 1.030 1.49 1.4 0.73", "77 Ga2 0.982 2.06 0.4 0.81", "78 In2Ga 0.974 2.49 0.2 1.06", "79 In3Zn 1.003 1.61 1.2 0.60", "80 In2Zn 0.966 2.62 0.2 0.17", "81 InGa2 0.977 2.32 0.2 1.95", "82 InZn3 0.965 2.64 1.6 0.12", "83 Ga3 1.033 1.42 0.4 0.86", "84 InGa2 0.992 1.80 1.0 0.93", "85 In2Ga 1.030 1.54 1.0 0.60", "86 InGa2 1.026 1.62 0.3 1.07", "87 In2Ga 0.995 1.83 0.3 1.07", "88 In2Zn2 0.970 2.19 1.2 0.50", "89 In3Zn 1.016 1.56 1.1 0.50", "90 In2GaZn 1.005 1.61 1.3 0.88", "91 In2Ga 1.001 1.77 0.7 0.97", "92 In3 1.033 1.59 0.3 0.76", "93 GaZn3 1.038 1.52 1.1 0.89", "94 In3Zn 0.987 1.69 1.0 0.69", "95 Ga2Zn 0.975 1.97 0.8 1.03", "96 Zn4 0.988 1.74 1.2 1.00", "97 InGaZn 0.971 2.13 1.1 0.88", "98 InGa2 0.999 1.68 1.1 0.67", "99 InGaZn2 1.028 1.52 0.8 1.26", "100 In2GaZn 0.991 1.71 1.1 0.85", "101 Ga3 1.019 1.71 0.3 0.58", "102 InGa2Zn 1.001 1.77 0.8 0.99", "103 InGaZn2 1.033 1.55 0.7 0.96", "104 InGa2Zn 0.966 2.37 1.2 0.67", "105 GaZn2 0.973 2.21 0.3 0.42", "106 In3Ga 0.991 1.76 1.3 1.27", "107 InGaZn 0.973 2.53 0.3 1.26", "108 In2Zn 0.985 2.07 0.4 0.42", "109 In3Zn 0.995 1.74 1.1 0.77", "110 Ga2Zn2 0.979 2.22 0.7 1.10", "111 InGaZn 0.975 2.16 1.0 0.65", "112 InGaZn2 1.059 1.48 1.2 1.33", "113 InGaZn2 0.980 1.86 1.2 0.57", "114 In2Zn 0.977 2.13 0.9 0.50", "115 In2Zn 0.985 1.92 0.4 0.97", "116 In2Ga2 0.974 2.39 1.0 1.44", "117 Ga3 0.984 1.77 0.3 0.93", "118 In2Ga 0.988 1.85 0.8 1.03", "119 GaZn2 0.985 1.94 0.4 1.01", "120 In2GaZn 0.978 2.07 1.1 1.02", "121 In2Zn2 1.000 1.76 0.9 1.15", "122 In2Zn2 0.969 2.14 1.1 0.29", "124 InGaZn 0.987 2.11 0.4 0.67", "125 InGa2Zn 0.984 1.87 1.4 0.74", "126 In3Ga 1.021 1.53 1.4 0.95", "127 In3Ga 0.977 2.08 0.3 1.47", "128 In3Zn 0.983 2.05 1.0 0.83", "129 In2GaZn 0.997 1.64 1.4 0.64", "130 InGaZn 0.992 1.95 0.4 0.71", "131 In2GaZn 1.021 1.58 0.4 1.01", "132 InGa2 0.981 2.10 0.2 1.31", "133 Ga2Zn 1.012 1.71 0.4 1.34", "134 Ga2Zn 1.013 1.70 0.4 1.10", "135 InGa2 1.017 1.59 0.5 0.98", "136 InGa2 1.074 1.42 0.4 0.80", "137 Ga2Zn 1.039 1.49 0.4 0.95", "138 In2Ga 0.980 1.82 1.1 0.45", "139 Ga2Zn2 0.990 1.71 1.1 0.87", "140 Ga2Zn2 1.045 1.51 1.2 0.80", "141 In2Zn2 0.983 2.11 0.7 0.73", "142 InZn2 0.978 1.87 1.6 0.11", "143 InGa2 0.974 2.51 1.1 1.16", "144 InGa2Zn 1.008 1.79 1.0 1.49", "145 Ga2Zn 0.998 1.61 0.8 0.93", "146 InGa2Zn 0.982 2.02 0.5 1.22", "147 In3Zn 1.005 1.62 1.1 0.69", "148 In2Ga 0.976 1.81 0.8 1.05", "149 In3 0.981 1.94 1.0 0.45", "150 InGaZn2 0.984 1.85 1.0 0.77", "151 In4 0.998 1.68 0.9 0.86", "152 InZn2 0.974 2.17 0.7 0.00", "153 InZn3 0.972 1.98 0.9 1.33", "154 Ga2Zn 0.971 2.04 0.7 0.49", "155 InGaZn 0.990 1.73 0.7 0.55", "156 InGaZn 0.998 1.76 0.3 0.88", "157 InGa2 1.003 1.87 0.4 1.07", "158 In2Zn2 0.987 1.90 0.9 0.57", "159 Ga3 0.999 1.66 1.0 1.04", "160 In2Ga2 1.024 1.65 0.4 1.73", "161 Ga2Zn 1.005 1.73 0.7 1.08", "162 InGaZn 1.014 1.68 0.5 1.13", "163 GaZn3 0.976 2.29 0.8 0.70", "164 In2Zn2 0.981 1.87 1.2 0.59", "165 In2Zn 1.028 1.46 1.2 0.70", "166 InZn3 0.986 1.95 0.9 1.06", "167 InGaZn2 0.992 1.65 1.0 0.72"], "mean_eV": 0.87, "standard_deviation_eV": 0.33, "mean_by_metals_eV": {"In2Zn": "0.55 at 5 sites", "In2Zn2": "0.69 at 7 sites", "In3Zn": "0.72 at 7 sites", "InGaZn": "0.81 at 9 sites", "InZn3": "0.84 at 3 sites", "Ga3": "0.85 at 4 sites", "In2GaZn": "0.88 at 5 sites", "InGaZn2": "0.91 at 7 sites", "In2Ga": "0.92 at 8 sites", "Ga2Zn2": "0.92 at 3 sites", "Ga2Zn": "0.99 at 7 sites", "InGa2Zn": "1.02 at 5 sites", "InGa2": "1.10 at 9 sites", "In3Ga": "1.23 at 3 sites"}}, "O_on_which_no_minimum_was_kept": {"In3Ga": 1}, "cell's_gap_eV": {"r²SCAN": 1.33, "HSE06": 2.44, "DD-PBE0": 3.42, "HISS": 3.37, "HSE06, relaxed": 2.51}, "lowest_at_charge_+1": [{"site": "O 152 (InZn2)", "its_metals_in_the_perfect_film_(and_how_many_O_each_has)": "Zn at 1.87 Å (4 O), Zn at 1.91 Å (4 O), In at 2.05 Å (6 O)", "hydrogen_is": "a hydroxyl", "hydrogen": [{"nearest_O_Å": 0.974, "next_O_Å": 2.17, "between_those_O_Å": 3.1, "nearest_O's_metals": "Zn at 1.95 Å (4 O), In at 2.22 Å (6 O), Zn at 2.24 Å (5 O)", "Bader_charge_e": 0.59}], "H's_wavenumbers_cm⁻¹": [3608, 872, 813], "film's_change": {"furthest_move": "Zn by 0.66 Å", "move_over_0.5_Å": "1 Zn and 2 O", "bonds_broken": "1 In–O and 1 Zn–O", "bonds_made": "1 In–O and 2 Zn–O"}, "atoms_within_3.5_Å_xyz": "H 0.00 0.00 0.00; O 0.07 -0.38 0.89; O 0.38 1.35 -1.66; Zn 1.29 0.80 1.85; In -1.58 0.39 2.15; Zn 1.12 -2.36 0.80; O 2.55 -1.35 -0.20; Ga -0.59 0.39 -3.00; O -2.46 1.82 0.75; O -2.15 -0.31 -2.30; O -0.16 1.99 2.46; Ga 2.15 0.49 -2.28; O -0.11 -3.19 -0.52; O 0.84 -0.81 -3.03; O -2.78 -1.24 1.48; Zn 0.21 -2.54 -2.31", "formation_energy_eV": {"r²SCAN": -1.34, "HSE06": -1.21, "DD-PBE0": -0.83, "HISS": -0.94, "HSE06, relaxed": -1.18}}, {"site": "O 152 (InZn2)", "its_metals_in_the_perfect_film_(and_how_many_O_each_has)": "Zn at 1.87 Å (4 O), Zn at 1.91 Å (4 O), In at 2.05 Å (6 O)", "hydrogen_is": "a hydroxyl", "hydrogen": [{"nearest_O_Å": 0.974, "next_O_Å": 2.18, "between_those_O_Å": 3.1, "nearest_O's_metals": "Zn at 1.95 Å (4 O), In at 2.22 Å (6 O), Zn at 2.25 Å (5 O)", "Bader_charge_e": 0.6}], "H's_wavenumbers_cm⁻¹": [3610, 875, 806], "film's_change": {"furthest_move": "Zn by 0.61 Å", "move_over_0.5_Å": "1 Zn and 1 O", "bonds_broken": "1 Zn–O", "bonds_made": "2 Zn–O"}, "atoms_within_3.5_Å_xyz": "H 0.00 0.00 0.00; O 0.09 -0.38 0.89; O 0.37 1.37 -1.65; Zn 1.31 0.82 1.83; In -1.56 0.40 2.15; Zn 1.14 -2.36 0.80; O 2.59 -1.37 -0.18; Ga -0.64 0.39 -2.97; Ga 2.12 0.52 -2.30; O -0.14 2.00 2.47; O -2.48 1.86 0.79; O -2.22 -0.26 -2.30; O -0.10 -3.18 -0.51; O 0.82 -0.80 -3.02; O -2.76 -1.23 1.50; Zn 0.19 -2.53 -2.32", "formation_energy_eV": {"r²SCAN": -1.3, "HSE06": -1.12, "DD-PBE0": -0.72, "HISS": -0.78, "HSE06, relaxed": -1.08}}, {"site": "O 142 (InZn2)", "its_metals_in_the_perfect_film_(and_how_many_O_each_has)": "Zn at 1.89 Å (4 O), Zn at 1.91 Å (4 O), In at 2.08 Å (6 O)", "hydrogen_is": "a hydroxyl", "hydrogen": [{"nearest_O_Å": 0.978, "next_O_Å": 1.87, "between_those_O_Å": 2.82, "nearest_O's_metals": "Zn at 1.95 Å (4 O), In at 2.17 Å (6 O)", "Bader_charge_e": 0.59}], "H's_wavenumbers_cm⁻¹": [3468, 1133, 686], "film's_change": {"furthest_move": "Zn by 1.64 Å", "move_over_0.5_Å": "3 Zn, 1 O and 2 In", "bonds_broken": "3 In–O and 4 Zn–O", "bonds_made": "1 In–O and 3 Zn–O"}, "atoms_within_3.5_Å_xyz": "H 0.00 0.00 0.00; O 0.83 0.23 -0.46; O -1.49 -0.02 1.12; Zn 2.11 -1.24 -0.40; O -1.75 0.89 -1.68; In 0.32 1.87 -1.77; Ga -0.50 -0.07 2.71; In -2.15 1.85 0.49; O 0.90 -1.26 2.43; Zn -0.84 -2.73 -0.46; O 1.04 -2.89 -0.11; O -0.83 3.10 -0.50; Zn -2.53 -1.65 1.58", "formation_energy_eV": {"r²SCAN": -1.23, "HSE06": -1.24, "DD-PBE0": -0.89, "HISS": -1.15, "HSE06, relaxed": -1.24}}], "lowest_H⁻_at_charge_−1,_from_162_starts": [{"hydrogen_is": "H on metal", "hydrogen": [{"nearest_O_Å": 2.42, "its_metals": "In at 1.89 Å (5 O), In at 1.93 Å (4 O)", "Bader_charge_e": -0.42}], "H's_wavenumbers_cm⁻¹": [1392, 1051, 440], "film's_change": {"furthest_move": "O by 0.99 Å", "move_over_0.5_Å": "1 O and 1 In", "bonds_broken": "1 In–O", "bonds_made": "1 In–O"}, "atoms_within_3.5_Å_xyz": "H 0.00 0.00 0.00; In -1.86 0.18 0.30; In 1.34 -0.26 1.37; O 2.37 0.16 -0.46; O -0.84 -0.55 2.23; O -1.74 0.02 -1.97; Zn -0.54 -1.31 -2.50; O -2.16 -2.06 0.25; O -1.67 2.11 1.45; Ga -1.14 -2.35 1.73; O 1.35 1.57 2.50; O 0.37 -2.90 -1.66; O 0.61 -2.90 1.69", "formation_energy_eV": {"r²SCAN": 0.92, "HSE06": 0.73, "DD-PBE0": 0.29, "HISS": 0.26, "HSE06, relaxed": 0.69}}, {"hydrogen_is": "H on metal", "hydrogen": [{"nearest_O_Å": 2.648, "its_metals": "Zn at 1.62 Å (3 O), Zn at 1.72 Å (4 O)", "Bader_charge_e": -0.42}], "H's_wavenumbers_cm⁻¹": [1672, 931, 507], "film's_change": {"furthest_move": "O by 1.05 Å", "move_over_0.5_Å": "1 O", "bonds_broken": "1 Ga–O and 1 Zn–O", "bonds_made": "1 In–O"}, "atoms_within_3.5_Å_xyz": "H 0.00 0.00 0.00; Zn -1.55 -0.47 -0.08; Zn 1.41 -0.76 0.62; O -2.20 1.41 -0.44; O 1.93 -0.97 -1.58; O 0.30 -1.71 2.05; Zn -1.14 2.26 1.14; O 2.56 1.06 0.67; O -2.18 -1.13 -1.82; O -0.03 3.13 -0.17; O 0.00 1.77 2.63; O -2.50 -1.72 1.04; Zn 1.44 0.39 -2.88; Ga -1.76 1.73 -2.23; O -0.43 0.89 -3.25; Ga -1.11 -2.82 1.57", "formation_energy_eV": {"r²SCAN": 0.97, "HSE06": 0.87, "DD-PBE0": 0.44, "HISS": 0.45, "HSE06, relaxed": 0.84}}], "level_(+1/−1)_with_H⁻_alone_at_−1,_from_the_conduction_edge_eV": {"r²SCAN": 1.13, "HSE06": 0.99, "DD-PBE0": 0.59, "HISS": 0.71, "HSE06, relaxed": 0.96}, "methods_agree_on_its_sign": true, "lowest_hydroxyls_beside_two_trapped_electrons_at_charge_−1,_from_390_starts": [{"hydrogen_is": "a hydroxyl", "hydrogen": [{"nearest_O_Å": 0.971, "next_O_Å": 2.46, "between_those_O_Å": 3.37, "nearest_O's_metals": "Zn at 2.01 Å (4 O), Zn at 2.07 Å (4 O), Zn at 2.07 Å (4 O)", "Bader_charge_e": 0.6}], "trapped_electrons": {"of_the_highest_filled_level": "In with 3 O has 26% (and gains 0.81 e), In with 5 O has 12% (and gains 0.33 e)", "closest_of_those_metals": "In–In at 2.81 Å, against 4.74 in the perfect film"}, "H's_wavenumbers_cm⁻¹": [3654, 834, 800], "film's_change": {"furthest_move": "In by 2.60 Å", "move_over_0.5_Å": "1 In, 2 Zn, 4 O and 1 Ga", "bonds_broken": "4 In–O, 1 Ga–O and 2 Zn–O", "bonds_made": "3 In–O and 1 Zn–O"}, "atoms_within_3.5_Å_xyz": "H 0.00 0.00 0.00; O -0.40 -0.76 -0.46; O 1.57 1.10 1.55; Zn -0.05 -2.37 0.80; Zn -2.17 -0.25 -1.26; Zn 0.52 -0.99 -2.30; O -0.04 -1.19 2.40; O -1.22 1.65 1.80; O -0.97 1.94 -1.72; Zn -1.78 -0.10 2.35; O 2.84 0.35 -0.97; Zn 2.74 -1.45 -0.40; Ga 0.42 2.51 1.86; Ga 1.34 -0.11 2.97; O -1.28 -0.76 -3.00; O 1.75 -2.83 0.55", "formation_energy_eV": {"r²SCAN": -0.11, "HSE06": -0.41, "DD-PBE0": -0.84, "HISS": -0.81, "HSE06, relaxed": -0.46}, "notes": ["The film doesn't go back once this form is undone, but in r²SCAN stays 0.82 eV over where it began, which could hide a gain of its own."]}, {"hydrogen_is": "a hydroxyl", "hydrogen": [{"nearest_O_Å": 0.969, "next_O_Å": 2.51, "between_those_O_Å": 3.45, "nearest_O's_metals": "In at 2.22 Å (6 O), Zn at 2.28 Å (4 O), In at 2.37 Å (6 O)", "Bader_charge_e": 0.57}], "trapped_electrons": {"of_the_highest_filled_level": "In with 3 O has 17% (and gains 0.76 e), Ga with 3 O has 11% (and gains 0.47 e)", "closest_of_those_metals": "In–Ga at 2.67 Å, against 2.93 in the perfect film"}, "H's_wavenumbers_cm⁻¹": [3688, 836, 629], "film's_change": {"furthest_move": "O by 1.70 Å", "move_over_0.5_Å": "2 O and 1 Ga", "bonds_broken": "2 In–O, 1 Ga–O and 1 Zn–O", "bonds_made": "1 In–O, 1 Ga–O and 2 Zn–O"}, "atoms_within_3.5_Å_xyz": "H 0.00 0.00 0.00; O -0.34 -0.79 0.44; O 0.83 1.62 -1.72; Zn -1.13 -1.99 -1.32; In 0.46 -1.16 2.48; In -2.63 -0.41 0.89; O -2.45 -0.58 -1.33; In 2.67 1.04 -0.92; O -1.78 2.40 -0.91; O 0.53 0.98 2.98; Ga -0.14 3.11 -1.29; O -1.82 -1.20 2.72", "formation_energy_eV": {"r²SCAN": 0.12, "HSE06": -0.11, "DD-PBE0": -0.54, "HISS": -0.49, "HSE06, relaxed": -0.16}, "notes": ["The film doesn't go back once this form is undone, but in r²SCAN stays 0.27 eV over where it began, which could hide a gain of its own."]}], "that_level_with_the_lower_of_H⁻_and_a_hydroxyl_beside_two_trapped_electrons_eV": {"r²SCAN": 0.62, "HSE06": 0.41, "DD-PBE0": 0.03, "HISS": 0.17, "HSE06, relaxed": 0.39}, "methods_agree_on_that_one's_sign": true, "notes": ["The defect was undone at 76 minima of charge +1, and the film gained under 0.05 eV at each."], "run_times": ["rough r²SCAN relaxations of a search, in our DFT code, 178 runs (168 to 169 atoms): 114 to 5,052 s each on 4 vCPUs (AMD EPYC, Intel Xeon).", "r²SCAN single points at the search's sites, with the search for lower states, in our DFT code, 4 runs (169 atoms): 90 to 114 s each on one H200.", "r²SCAN relaxation and single point, in our DFT code, 8 runs (169 atoms): 13 to 19 s each on one H200.", "single points in HSE06, DD-PBE0, HISS, with the search for lower states, in our DFT code, 22 runs (168 to 169 atoms): 37 to 68 s each on one H200.", "HSE06 relaxation and single point, in our DFT code, 10 runs (168 to 169 atoms): 20 to 31 s each on one H200.", "r²SCAN relaxation and single point, in our DFT code, 6 runs (168 to 169 atoms): 172 to 545 s each on 8 vCPUs (AMD EPYC, Intel Xeon).", "rough r²SCAN relaxations of a search, in our DFT code (168 atoms): 38 s on 8 vCPUs (AMD EPYC).", "single points in r²SCAN, HSE06, DD-PBE0, HISS, with the search for lower states, in our DFT code (168 atoms): 133 s on one H200.", "single points in HSE06, with the search for lower states, in our DFT code (168 atoms): 43 s on one H200.", "the whole cell's rough r²SCAN force constants, by finite differences, in our DFT code, 19 runs (169 atoms): 130 to 181 s each on one H200.", "r²SCAN relaxation and single point, in our DFT code (169 atoms): 14 s on one H100.", "r²SCAN saddle search and single point, in our DFT code, 12 runs (169 atoms): 13 to 29 s each on one H200.", "HSE06 saddle search and single point, in our DFT code, 11 runs (169 atoms): 27 to 37 s each on one H200.", "the molecule H₂ in each method, in our DFT code (2 atoms): 52 s on one H200.", "r²SCAN saddle search and single point, in our DFT code, 4 runs (169 atoms): 337 to 439 s each on 8 vCPUs (AMD EPYC, Intel Xeon).", "single points in HSE06, DD-PBE0, HISS, with the search for lower states, in our DFT code, 7 runs (169 atoms): 42 to 77 s each on one H100.", "HSE06 saddle search and single point, in our DFT code, 4 runs (169 atoms): 30 to 34 s each on one H100.", "the whole cell's rough r²SCAN force constants, by finite differences, in our DFT code, 4 runs (169 atoms): 142 to 160 s each on one H100.", "HSE06 relaxation and single point, in our DFT code, 3 runs (169 atoms): 23 to 46 s each on one H100.", "r²SCAN force constants by finite differences, in our DFT code, 9 runs (169 atoms): 10 to 20 s each on one H200.", "r²SCAN force constants by finite differences, in our DFT code, 2 runs (169 atoms): 325 to 1,313 s each on 8 vCPUs (AMD EPYC, Intel Xeon)."]}